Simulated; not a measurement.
{"formula": "Ca2Cr3O8", "space_group": "P-1", "property": "magnetocrystalline anisotropy and orbital moments", "method": {"name": "r²SCAN with spin–orbit coupling, in the projected form, by second variation, without the spins' canting", "program": "dft", "known_error": "Our tests hardly cover such a crystal, and so don't give its error. r²SCAN has no unique form for spins that can tilt. On 60 random magnets with small cells, in the DFT code but with older PAW data and coarser k-meshes, the spin–orbit part in its multicollinear form, which we trust less, differed from the projected form's by a median of 21%, and had the other sign for 6."}, "notes": ["The anisotropy field is 2K/M, the magnetic hardness is √(K/μ₀M²), and the bound on the energy product is for a coercivity as large as that field.", "An element's sites are numbered as they come in the structure.", "The remaining notes are on the crystal's structure and ground state.", "r²SCAN+U can choose the wrong magnetic order, or give one to a crystal that really has none.", "With a U, an order of the d orbitals can distort a crystal far more than it really does."], "caution": "Some of these results are doubtful; see the notes after them.", "structure": {"cell": {"a": 4.985, "b": 5.915, "c": 6.242, "alpha": 61.92, "beta": 72.04, "gamma": 89.63}, "sites": [["Ca", "2i", 0.1707, 0.723, 0.5475], ["Cr", "1a", 0, 0, 0], ["Cr", "2i", 0.4896, 0.2631, 0.9958], ["O", "2i", 0.1051, 0.6841, 0.1921], ["O", "2i", 0.1124, 0.1176, 0.2048], ["O", "2i", 0.408, 0.0969, 0.8022], ["O", "2i", 0.4621, 0.5917, 0.7924]], "relaxed_in": "r²SCAN+U (U = 1 eV on Cr)", "starting_structure": "a calculated one from the Alexandria database"}, "values": {"anisotropy_constant_MJ_per_m3": 0.37, "anisotropy_energy_meV_per_magnetic_atom": 0.12, "easy_axis": "[−0.35 1 −0.63]", "hard_axis": "[0.11 0.50 1]", "direction_is_clear_of_the_known_error": null, "anisotropy_field_T": 2.0, "magnetic_hardness_parameter": 1.48, "bound_on_the_energy_product_kJ_per_m3": 42, "spin_magnetisation_T": 0.46, "orbital_moments_μB": {"spins along [−0.35 1 −0.63]": {"Cr1": -0.038, "Cr2": -0.033, "O4": 0.003}, "spins along [1 0.38 −0.52]": {"Cr1": -0.009, "Cr2": -0.031, "O4": -0.002}}}, "ground_state": {"method": "r²SCAN+U", "program": "dft", "energy_above_hull_meV_per_atom": 63, "magnetic_order": "ferromagnetic"}, "notes_on_the_results": {"notes": ["These values may be far off, even in sign, since it is an insulator whose Cr has 2 of one spin's d orbitals, and none of the other's, over 80% full.", "Spin–orbit coupling is added to the collinear state by second variation. In r²SCAN the spin moments within atomic spheres are Cr1 1.73, Cr2 1.65, O3 0.03, O4 −0.06, O2 −0.04, O1 −0.07 μB. This calculation leaves out the U, so its moments and gap differ from the ground state's. Without spin–orbit coupling, and on a rough k-mesh, the gap is about 0.3 eV.", "The easiest direction comes out as [−0.35 1 −0.63]. Spins along [1 0.38 −0.52] cost 0.117 meV per magnetic atom more, and along [0.11 0.50 1], the hardest, 0.171. The barrier between the first two is K = 0.368 MJ/m³. In our tests on insulators semilocal functionals have missed by as much as this K, so which direction is easiest is in some doubt.", "In meV per magnetic atom, the energy along [1 0.38 −0.52] less that along [−0.35 1 −0.63] is made of +0.117 from spin–orbit coupling in second variation and +0.000 from the dipolar fields between the atoms (without a sample's shape). Half the change in each element's spin–orbit energy is Ca +0.000, Cr +0.106, O +0.010. That splits what two elements cause together equally between them, and would add up to the first part if second order were exact.", "Orbital moments are means over a site's atoms, projected on orthogonalised (Löwdin) atomic orbitals, in second variation, and positive where parallel to the atom's spin.", "The dipolar part is summed over the spin density of the run without spin–orbit coupling. It leaves out each atom's field on itself, taking an atom to be all the points that lie nearest to it. With touching spheres as the atoms, it would be −0.001 meV per magnetic atom, in place of +0.000.", "In its projected form, r²SCAN sees the spin density only along the direction that is being tested, so a tilt of the spins away from that direction has no exchange field. Symmetry lets the spins cant when they lie along some of these directions. The projected form leaves out the energy of that canting, which can exceed the whole anisotropy, and reverse its sign. Second variation in the multicollinear form, which includes canting but can also give an ion a false anisotropy, above all one of spin ½, would make the whole energy along [1 0.38 −0.52] less that along [−0.35 1 −0.63] +0.058 meV per magnetic atom, in place of +0.117.", "The finest k-mesh has 960 points, with a smearing of 0.05 eV. The directions are compared by their free energies at that smearing. The PAW data and the cutoff, of 594 eV, are the defaults of the DFT code.", "The anisotropy is for 0 K, and includes the dipolar energy. We haven't tested the orbital moments against measurements. The anisotropy belongs to the distorted crystal, and can be quite different in space group C2/m, with which the relaxation began.", "The remaining notes are on the crystal's structure and ground state.", "The crystal's relaxation began in space group C2/m with 13 atoms in the primitive cell, and didn't keep that symmetry.", "Learned potentials relaxed some other structures of this formula and put them higher, and DFT didn't calculate them, so one may still be lower.", "In our tests on oxides of tetravalent or pentavalent Cr, so narrow a gap in r²SCAN with a U was typically a quarter of HSE06's. So it may be several times too narrow, though the only one that we could set against measurement was too wide."]}, "run_times": {"this_property": ["r²SCAN single point (13 atoms, 120 k-points, spin-polarised): 77 s on 4 vCPUs (Intel Xeon).", "NumPy and SciPy, dipolar sum over the spin density: 18 s on 4 vCPUs (Intel Xeon).", "r²SCAN single point with force-theorem magnetic anisotropy, continued from the converged state, 2 runs (13 atoms, 120 k-points, 960-point k-mesh for the non-self-consistent bands, spin-polarised): 15 min each on 4 vCPUs (Intel Xeon).", "Together these used 2.1 vCPU-hours."]}}